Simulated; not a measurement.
{"formula": "Cs2Mg5Sn3", "space_group": "I4/mmm", "property": "plasma frequency and Fermi velocity", "method": {"name": "r²SCAN", "program": "The DFT code and BoltzTraP2 26.3.1", "known_error": "In our tests on 28 metals, its plasma frequencies missed the measured ones by 13% in the median and were mostly too high, most of all in the magnets Fe and FeSn, at 1.7 and 2.6 times the measured."}, "notes": ["BoltzTraP2 interpolated the bands from 3159 irreducible k-points. The sums over the Fermi surface are at 300 K, without spin–orbit coupling. The plasma frequency is Drude's, unscreened. All electrons are taken to have one mean free path λ, which isn't calculated. Correlations that make electrons heavier are left out."], "structure": {"cell": {"a": 5.066, "c": 24.611}, "sites": [["Cs", "4e", 0, 0, 0.3018], ["Mg", "2a", 0, 0, 0], ["Mg", "8g", 0, 0.5, 0.0734], ["Sn", "2b", 0, 0, 0.5], ["Sn", "4e", 0, 0, 0.1296]], "relaxed_in": "r²SCAN", "starting_structure": "a calculated one, made by putting other elements into a structure from the Materials Project or the Crystallography Open Database and relaxing it with the learned potential PET-OMat"}, "values": {"plasma_frequency_eV": 1.51, "rms_fermi_velocity_1e5_m_per_s": 2.97, "resistivity_times_mean_free_path_1e-16_ohm_m2": 70.3, "lowest_plasma_frequency_eV": 0.58, "highest_plasma_frequency_eV": 1.81, "resistivity_times_mean_free_path_along_best_axis_1e-16_ohm_m2": 49.7, "resistivity_times_mean_free_path_along_worst_axis_1e-16_ohm_m2": 411}, "ground_state": {"method": "r²SCAN", "program": "dft", "energy_above_hull_meV_per_atom": 0, "magnetic_order": "none"}, "notes_on_the_results": {"notes": ["The plasma frequency is 1.81 eV in the ab plane and 0.58 along c, with a root mean square of 1.51. On their own k-mesh, these sums have 0.31 states per eV and atom at the Fermi level.", "The resistivity times λ is 49.7 × 10⁻¹⁶ Ω m² in the ab plane and 411 along c, with a harmonic mean of 70.3."]}, "run_times": {"this_property": ["r²SCAN single point with band energies (10 atoms, 144 k-points, bands at 30 k-points): 12 s on 4 vCPUs (Intel Xeon).", "r²SCAN single point with band energies, 11 runs (10 atoms, 144 k-points): from 10 s (bands at 72 k-points) to 2.0 min (bands at 1,183 k-points) on 16 vCPUs, summing to 7.0 min.", "BoltzTraP2, band interpolation and Boltzmann transport, 6 runs (10 atoms, 5 bands): from 3 s (30 irreducible k-points) to 84 s (3,159 irreducible k-points) on 4 vCPUs, summing to 1.9 min.", "Together these used 2.0 vCPU-hours."]}}